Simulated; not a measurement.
{"formula": "LaCr3Ti4O12", "space_group": "Im-3", "property": "orbital make-up of the electronic states", "method": {"name": "r²SCAN+U (U = 1 eV on Cr and 1.4 eV on Ti), with Löwdin's projections of the states", "program": "our DFT code", "known_error": "In our tests on eleven compounds of Cr to Ni, VASP's U, which acts on other orbitals than our DFT code's, gave the d states 1 to 9 points more of the valence edge, in one made the lowest empty state another band's, and moved the d states' centre up by up to 0.4 eV and the anion's p down by up to 0.6 in the five where those were compared, while another choice of orbitals often changes a share by 10 to 60% of itself."}, "notes": ["Our DFT code projects the states on free atoms' orbitals, made orthogonal by Löwdin's method, and our own script averages over energy, so counts and shares are approximate.", "A shell's centre is the mean energy of the middle 80% of its filled states, over all its element's atoms, and its marks are the means around their 10% and 90% points. Its count includes its share of the bonds, so a formally empty shell has one too.", "What a shell has below the lowest energy that is counted, as in the 2s bands of N, O and F, is left out, so its count can be short.", "Energies are from the Fermi level, and states are counted down to −12 eV. A shell may have gaps between its marks, so its centre is a mean and needn't be a level. Weight in a distant band can pull a mark far out, and the centre too.", "The U lowers the filled states of the shell that it acts on and raises the empty ones, so these figures depend on its size.", "Densities of states are of both spins, and are converged to about 5%, except beside narrow peaks and in dips. Those at the Fermi level are averaged over about 0.1 eV, so beside a steep edge they take in its tail.", "The rest of the states lies in shells that aren't named, such as most elements' outer s, or in no orbital, as between the atoms. Most metals' empty p shells aren't projected on, so their neighbours' counts and shares take in part of that weight.", "The d shell of La is wide enough to take in part of the neighbours' states, so its weight in the filled states and at the Fermi level can be too high.", "The f shell of La is empty in the free atom, so its count is mixed in from other states, and its weight in the filled states and at the Fermi level depends much on the projection.", "The remaining notes are on the crystal's structure and ground state.", "r²SCAN+U can choose the wrong magnetic order, or give one to a crystal that really has none."], "caution": "The crystal's structure or ground state is in some doubt; see the notes after the results.", "structure": {"cell": {"a": 7.544}, "sites": [["La", "2a", 0, 0, 0], ["Cr", "6b", 0, 0.5, 0.5], ["Ti", "8c", 0.25, 0.25, 0.25], ["O", "24g", 0, 0.1822, 0.2989]], "relaxed_in": "r²SCAN+U (U = 1 eV on Cr and 1.4 eV on Ti)", "starting_structure": "a calculated one from the Open Quantum Materials Database"}, "values": {"filled_shells": {"La 5d": {"electrons_per_atom": 1.1, "centre_eV": -5.92, "lower_mark_eV": -7.5, "upper_mark_eV": -3.5}, "La 4f": {"electrons_per_atom": 0.2, "centre_eV": -4.56, "lower_mark_eV": -7.0, "upper_mark_eV": -1.4}, "Cr 3d": {"electrons_per_atom": 4.4, "centre_eV": -2.49, "lower_mark_eV": -6.2, "upper_mark_eV": -1.2}, "Ti 3d": {"electrons_per_atom": 1.9, "centre_eV": -5.78, "lower_mark_eV": -7.4, "upper_mark_eV": -1.3}, "O 2p": {"electrons_per_atom": 5.0, "centre_eV": -5.5, "lower_mark_eV": -7.3, "upper_mark_eV": -3.9}}, "states_at_the_fermi_level_per_eV_per_atom": 0.15, "mean_states_per_eV_per_atom_in_ranges_from_the_fermi_level": {"−1.5 to 0 eV": 0.13, "−0.3 to 0 eV": 0.12, "0 to 0.3 eV": 0.22, "0 to 1.5 eV": 0.67}, "shares_at_the_fermi_level_percent": {"Ti 3d": 82, "O 2p": 11, "Cr 3d": 4, "La 4f": 1, "the rest": 1}, "states_at_the_fermi_level_per_eV_per_atom_of_its_element": {"La 5d": 0.015, "La 4f": 0.034, "Cr 3d": 0.036, "Ti 3d": 0.62, "O 2p": 0.028}}, "ground_state": {"method": "r²SCAN+U", "program": "our DFT code", "energy_above_hull_meV_per_atom": 29, "magnetic_order": "ferromagnetic", "kind_of_order_is_decided_in_this_method": false}, "notes_on_the_results": {"notes": ["Within 1.5 eV of the Fermi level the density of states, per eV and atom and averaged over about 0.1 eV, is highest (1.39) at +1.10 eV. It stays above half of that from +0.88 to +1.38 eV. Unaveraged, it is under 0.002, as in a gap or a very light band, from about −1.02 to −0.82 eV.", "The remaining notes are on the crystal's structure and ground state.", "The lowest calculated mixture of competing phases rests on the fitted energy of Cr, with which that metal's compounds are usually off by 0.1 eV for each of its atoms, and seldom by over 0.3. Alloys and other metal-rich compounds of Cr are left out in r²SCAN+U, and one of them might lower the mixture.", "The magnetic order is undecided, since the lowest states are too close to rank with confidence.", "The electrons with a U may settle in several states, and this is the lowest that a search found in this cell.", "The crystal comes out as a metal with its U, which suits insulators: a U favours moments, and an order of charges or orbitals that would open a gap can be missed."]}, "run_times": {"this_property": ["Our DFT code, r²SCAN+U single point with density of states (20 atoms, 7×7×7 k-mesh, 12×12×12 k-mesh for the density of states, spin-polarised): 40 s on 16 vCPUs (AMD EPYC)."]}}